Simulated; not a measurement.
{"step": "Si2H6* → SiH3SiH2* + H*", "covered_by": "O*, 12 in the cell, or 10.7 a nm²", "face": "Mo(110)", "about": "Part of a network of reactions for the thermal atomic layer deposition of Mo on itself. The slab was cut from the crystal at rev-vdW-DF2's lattice (a = 3.149 Å), and is 6.7 Å thick, with its lowest 50% of atoms held. In rev-vdW-DF2's tests of this slab with Cl, CO and an adatom, a finer k-mesh than the energies' moved an energy of adsorption by up to 0.03 eV (1.5%), a wider cell (where the site was the same) by 0.02 eV (0.8%), and more held layers by 0.02 eV (0.9%), where the percentages are of those energies' mean size. ", "method": "Plane-wave PAW DFT in our DFT code. rev-vdW-DF2 made the structures and vibrations, from starts that learned potentials proposed, and r²SCAN+rVV10, optB88-vdW and RPBE are single points on those structures. optB88-vdW is close kin to rev-vdW-DF2, so their agreement shows little. RPBE has no dispersion, so it binds large fragments too weakly, to the slab and to each other. A star marks what is adsorbed. Energies are electronic, with no zero-point energy unless they say so. PET-MAD ran with D3 dispersion. The slab is Mo64, with its lowest 32 atoms held, in a cell of 1.12 nm² by 25 Å, with a dipole correction. Its k-mesh is 2×2 shifted for structures and 3×3 for energies, which are extrapolated from a Gaussian smearing of 0.2 eV. Each energy had a search for lower electronic states. rev-vdW-DF2's also tested for a magnet, and the other methods have spin only where it found one. In a bond or a structure the slab's atoms are marked (s) and the layer's (l), and z is from the slab's highest atom under the layer alone. Atoms count as bonded within 1.22 times the sum of their covalent radii plus 0.1 Å, and hollows of different stacking aren't told apart. Wavenumbers are with the slab held still, so by the reduced mass the stretch of a bond to one of its atoms is too low, by up to about half where that atom is much the lighter. The layer is held still too, so the stretch of a heavy atom's bond to one of its light atoms can be several times too low. The layer's copies are spectators, and whatever the equation names is added to them. Every structure has that same count, which stay whole on the slab but are arranged anew, and its energy is taken against the layer alone, as its own search arranged it, which needn't be the lowest way. What is added can squeeze the spectators into the rest of a small cell, which can cost more than on a wide face at this coverage. Only a metal atom that is added, bare or in a complex, may bond to spectators, and not if one of its ligands is their like. Any other bond to one counts as another species, and so as another step. Whether such a layer would form, or last at a process's temperature, isn't tested here. Each reactant and product is at its lowest found, in a cell of its own with the whole layer. But Si2H6* was sought by landing the free molecule, so a lower form may lie behind a barrier. A path may pass through such a form, and the values still count from the given one.", "the_layer_alone_in_rev-vdW-DF2": {"copies_by_their_bonds": {"O to 3 Mo": 11, "O to 4 Mo": 1}}, "search": "The learned potential PET-MAD began 18 scans and 40 guesses with the bonds half made, tried tops in 48 further arrangements of the spectators, and refined the lowest. DFT tried 2 of its lowest paths, and a lower one may exist. Moves between sites, of the spectators too, are taken to be faster than the step.", "known_errors": ["Against 15 barriers of small molecules on Ru, Rh, Ir and NiAl, derived from measurements (three are those of functionals that match molecular beams, one of them RPBE), the mean absolute error was 0.41 eV (46% of the mean size) in rev-vdW-DF2, 0.50 (55%) in r²SCAN+rVV10, 0.35 (39%) in optB88-vdW and 0.16 (18%) in RPBE. On average rev-vdW-DF2 put the 7 from the gas 0.56 eV (77%) too low, the 5 splittings on the surface 0.29 eV (31%) too low and the 3 recombinations 0.28 eV (22%) too high. In rev-vdW-DF2, 29 differences between them of over 0.2 eV (0.87 on average) were 58% off, and 86% had the right sign. So rev-vdW-DF2 missed our pass mark (0.2 eV and 25%, with differences under 50% off and 85% right in sign). RPBE met it. Trends between faces are barely tested. No measured case had a halogen, a precursor or a large ligand, or was on Mo or a silicide.", "That check is of clean faces. Among spectators only two values were checked, water's binding among O on Ru and CO's barrier to burning among O on Rh (with 0.44 of a layer, against the measured 0.5), and the mean absolute error was 0.18 eV (20% of the mean size) in rev-vdW-DF2, 0.33 (37%) in r²SCAN+rVV10, 0.18 (21%) in optB88-vdW and 0.27 (30%) in RPBE. These are too few for a pass.", "A lower arrangement may exist. A fragment that is no step's reactant has seldom had such a start.", "Of 161 random states and tops on covered faces, a search twice as long from another seed found one lower by over 0.1 eV for 29 (18%), by 1.12 eV at most, and only a higher one for 25. It found one for 1 of the 2 that had none.", "In 14 random cases with no spin in the narrower cells, VASP's r²SCAN+rVV10 gave the saddles' heights over their two ends within 0.008 eV of this program's on average (1.0% of their mean size), and 0.04 eV at worst."], "outcome": "The top is a saddle that was converged on DFT's forces, with a negative curvature along its mode. DFT relaxations from its two sides gave the structures before and after it. Those could stop at 0.05 eV/Å, so either may be a shelf and no true minimum.", "top_above_the_reactants_eV": {"covered": {"rev-vdW-DF2": 0.48, "r²SCAN+rVV10": 0.61, "optB88-vdW": 0.33, "RPBE": 0.38, "range": "0.28 eV, 62% of their mean size (0.28 eV without RPBE)"}}, "top_above_the_free_molecule_eV": {"covered": {"rev-vdW-DF2": -0.62, "r²SCAN+rVV10": -0.71, "optB88-vdW": -0.58, "RPBE": 0.68, "range": "1.39 eV, 215% of their mean size (0.13 eV without RPBE)", "signs": "differ, but only by RPBE's"}}, "top_above_the_products_eV": {"covered": {"rev-vdW-DF2": 1.54, "r²SCAN+rVV10": 1.83, "optB88-vdW": 1.25, "RPBE": 1.45, "range": "0.58 eV, 38% of their mean size (0.58 eV without RPBE)"}}, "rates": {"about": "By transition-state theory, at kT/h over the highest in free energy of the top and the two sides, with no tunnelling, diffusion or count of equivalent paths. Where two fragments meet, a constant is per site, and is to be multiplied by both coverages. The adsorbate's atoms vibrate harmonically on a rigid slab, with imaginary modes and those under 50 cm⁻¹ raised to that, which understates the entropy of what is loosely bound. They leave out the layer's own vibrations and the entropy of its arrangements.", "°C": [200, 300, 400], "forward": {"rev-vdW-DF2_zero_point_change_to_the_top_eV": -0.06, "rev-vdW-DF2_prefactor_over_the_top_at_300_°C_per_s": "3.0e+13", "log10_rate_constant_per_s": {"rev-vdW-DF2": [9.0, 9.8, 10.4], "r²SCAN+rVV10": [7.5, 8.6, 9.4], "optB88-vdW": [10.5, 11.1, 11.5], "RPBE": [10.0, 10.7, 11.2], "range": [3.0, 2.5, 2.1], "range_without_RPBE": [3.0, 2.5, 2.1]}}, "backward": {"rev-vdW-DF2_zero_point_change_to_the_top_eV": 0.0, "rev-vdW-DF2_prefactor_over_the_top_at_300_°C_per_s": "4.8e+13", "log10_rate_constant_per_s": {"rev-vdW-DF2": [-2.8, 0.1, 2.2], "r²SCAN+rVV10": [-5.8, -2.4, 0.1], "optB88-vdW": [0.3, 2.7, 4.4], "RPBE": [-1.8, 0.9, 2.9], "range": [6.1, 5.1, 4.3], "range_without_RPBE": [6.1, 5.1, 4.3]}}, "from_the_gas": {"about": "Of an ideal gas that is trapped at every collision, and then either leaves or takes this step, on 15 sites a nm². It assumes a free way to where the path begins, which may be a ready hole in the layer, so the real chance may be orders of magnitude lower.", "collisions_per_site_and_s_at_10_Pa": [10000.0, 9300.0, 8600.0], "log10_chance_per_collision_if_the_way_in_is_free": {"rev-vdW-DF2": [0.0, 0.0, -0.1], "r²SCAN+rVV10": [0.0, 0.0, 0.0], "optB88-vdW": [0.0, -0.1, -0.3], "RPBE": [-11.7, -10.3, -9.3], "range": [11.7, 10.3, 9.3], "range_without_RPBE": [0.0, 0.1, 0.3]}}}, "in_rev-vdW-DF2": {"apart": {"Si2H6*": "Si to 3 Mo; H to 1 Mo (×2); Si to 2 Mo", "H*": "H to 2 Mo", "SiH3SiH2*": "Si to 3 Mo; H to 1 Mo (×2); Si to 2 Mo"}, "along_the_path": {"before": {"eV_against_the_top_on_the_structures_mesh": -0.1, "parting_Si1–H4_Å": 1.56, "bonded": "Si to 1 Mo (×2); H to 1 Mo (×2)"}, "top": {"eV_against_the_top_on_the_structures_mesh": 0.0, "parting_Si1–H4_Å": 1.99, "bonded": "Si to 1 Mo (×2); H to 2 Mo; H to 1 Mo"}, "after": {"eV_against_the_top_on_the_structures_mesh": -0.01, "parting_Si1–H4_Å": 2.3, "bonded": "Si to 1 Mo (×2); H to 3 Mo; H to 1 Mo"}}, "at_the_top": {"bonds_to_the_slab_Å": {"Si1–Mo(s)": [2.68], "H4–Mo(s)": [1.85, 2.03], "Si5–Mo(s)": [3.12], "H7–Mo(s)": [1.95]}, "own_bonds_Å": {"Si1–H2": 1.5, "Si1–H3": 1.49, "Si1–Si5": 2.35, "Si5–H6": 1.49, "Si5–H7": 1.57, "Si5–H8": 1.49}, "bader_charge_e": -0.18, "bader_charges_e": {"Si1": 1.53, "H2": -0.61, "H3": -0.61, "H4": -0.38, "Si5": 1.75, "H6": -0.61, "H7": -0.63, "H8": -0.61}, "work_function_eV": {"the_layer_alone": 5.94, "with_it": 5.38}, "wavenumbers_cm-1": "178i 69 81 117 149 279 363 410 423 500 555 634 683 808 878 891 957 1063 1358 1746 2134 2146 2162 2181", "to_the_nearest_spectators_Å": ["H4–O(l) 2.80", "Si1–O(l) 2.98", "Si1–O(l) 3.10"], "structure_Å": "Si1 0.00 0.00 2.64; H2 -0.83 -1.04 3.32; H3 1.38 -0.02 3.20; H4 0.75 -1.09 1.15; Si5 -0.90 2.13 3.03; H6 -2.31 2.22 3.48; H7 -0.86 2.93 1.68; H8 -0.01 3.03 3.83; Mo(s) -0.54 -0.34 0.04; Mo(s) 2.24 -0.57 -0.14; Mo(s) -1.48 2.22 -0.03; O(l) 3.50 -1.56 1.09; O(l) -2.37 0.54 0.92; O(l) -1.47 -2.07 0.87"}}, "notes": ["In RPBE the reactant lies above the free molecule at this structure, so barriers and rates from that state mean little there."], "doubts": ["The barrier to getting through the layer from the gas has no estimate here, and may be what limits this step.", "Some of these results are doubtful; see the notes after them."], "notes_on_the_results": {"doubts": ["In rev-vdW-DF2 1 of 7 starts of Si2H6* didn't stay as they were. The lowest of those became SiH3SiH2* + H*, 0.39 eV below the given state, which may be short-lived.", "On PET-MAD 23 of 56 starts of Si2H6* broke up, so it may split where it reaches the slab, as most of those starts put it in a ready hole in the layer. Its state is only the lowest that stayed whole.", "In rev-vdW-DF2 3 of 5 starts of SiH3SiH2* didn't stay as they were. The lowest of those became SiH2SiH* + 2 H*, 0.57 eV below the given state, which may be short-lived.", "In rev-vdW-DF2 the minimum just after the top is shallow, and lies about 1.54 eV above the products' own states. The way on from there wasn't followed, so the barrier may be too low."]}, "run_times": ["a search for a fragment's layers with the learned potential PET-MAD (89 atoms): 1,288 s on 16 vCPUs (AMD EPYC).", "anneals by molecular dynamics, and relaxations with a learned potential, and not DFT (76 atoms): 125 s on one shared H100.", "relaxations with a learned potential, and not DFT (76 atoms): 2 s on one shared H100.", "rev-vdW-DF2 relaxation of a slab in our DFT code, 5 runs (76 atoms): 40 to 104 s each on 16 vCPUs (AMD EPYC, Intel Xeon).", "rev-vdW-DF2 single point on a slab in our DFT code, with a search for lower electronic states, 4 runs (76 to 84 atoms): 20 to 328 s each on 16 vCPUs (AMD EPYC).", "a search for a fragment's poses with the learned potential PET-MAD (72 atoms): 119 s on 16 vCPUs (AMD EPYC).", "a search for a fragment's poses among spectators with the learned potential PET-MAD (84 atoms): 536 s on 16 vCPUs (Intel Xeon).", "a search for a step's saddles with the learned potential PET-MAD (84 atoms): 661 s on 16 vCPUs (AMD EPYC).", "rev-vdW-DF2 search for a saddle and its ends in our DFT code, with the learned potential PET-MAD choosing the steps (84 atoms): 411 s on 16 vCPUs (AMD EPYC).", "r²SCAN+rVV10 single point on a slab in our DFT code, with a search for lower electronic states, 2 runs (76 to 84 atoms): 150 to 1,022 s each on 16 vCPUs (AMD EPYC, Intel Xeon).", "optB88-vdW single point on a slab in our DFT code, with a search for lower electronic states, 2 runs (76 to 84 atoms): 68 to 175 s each on 16 vCPUs (AMD EPYC, Intel Xeon).", "RPBE single point on a slab in our DFT code, with a search for lower electronic states, 2 runs (76 to 84 atoms): 35 to 59 s each on 16 vCPUs (AMD EPYC, Intel Xeon).", "rev-vdW-DF2 force constants of an adsorbate by finite differences in our DFT code, 2 runs (84 atoms): 491 to 1,066 s each on 16 vCPUs (Intel Xeon)."]}